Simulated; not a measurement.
{"formula": "Ba5SrMg4", "space_group": "P4/mmm", "property": "surface energy and work function", "of": {"face": "(1 0 0)", "terminations": ["4 Mg (out of SrMg4), with 5 Ba at 2.19 Å beneath it as cut", "Sr (out of SrMg4), with 5 Ba at 2.19 Å beneath it as cut"]}, "method": {"name": "r²SCAN on a slab", "program": "dft", "known_error": "In our r²SCAN tests, work functions were 0.2 eV too low on average and up to 0.7 (37 faces of 16 crystals), and five elements' mean surface energies within 21% of measurement; compounds' are untested."}, "notes": ["The surface stress is rough: in our test on one face of a metal, it went from 0.8 to 1.9 N/m with the mesh and the thickness.", "The cut shares one plane's atoms unevenly between the two sides, and a face that ends in a whole plane can have very different values.", "The cut breaks 15.2 Ba–Mg (3.76 to 3.81 Å), 4.8 Ba–Ba (4.37 Å), 3.8 Ba–Sr (4.50 Å) and 1.0 Sr–Sr (4.37 Å) bonds per nm², for the two new faces together.", "The slab's two sides differ, so its energy and stress are their means, and any pair of numbers is in the order of the terminations.", "The slab is bare and stoichiometric. A learned potential (PET-OMat) chose its cut and starting positions, from which r²SCAN relaxed it, with its middle held. A reconstruction may have been missed, and no other thickness was tried."], "structure": {"cell": {"a": 4.375, "c": 24.042}, "sites": [["Ba", "1a", 0, 0, 0], ["Ba", "2g", 0, 0, 0.1835], ["Ba", "2g", 0, 0, 0.3641], ["Sr", "1d", 0.5, 0.5, 0.5], ["Mg", "2h", 0.5, 0.5, 0.0907], ["Mg", "2h", 0.5, 0.5, 0.2752]], "relaxed_in": "r²SCAN", "starting_structure": "a calculated one from the Alexandria database", "slab": {"atoms": 30, "thickness_A": 13.1, "surface_cell": {"a": 4.37, "b": 24.04, "gamma": 90.0}}}, "values": {"mean_surface_energy_J_per_m2": 0.5, "work_function_eV": [3.16, 2.5], "mean_tensile_surface_stress_averaged_over_directions_N_per_m": 0.2, "outer_atoms_move_out_from_slab_middle_A": [{"Mg": -0.02}, {"Sr": -0.26}]}, "ground_state": {"method": "r²SCAN", "program": "dft", "energy_above_hull_meV_per_atom": 27, "magnetic_order": "none"}, "notes_on_the_results": {"notes": ["Another cut of this face gives 0.5 J/m², as the mean of its two sides."]}, "run_times": {"this_property": ["The learned potential PET-OMat, first guess at the structure, which DFT may not use (10 atoms): 7 s on 4 vCPUs (AMD EPYC).", "The learned potential PET-OMat, screening and relaxations of candidate slabs, 3 runs (at most 112 atoms): from 43 s (1 face) to 5.0 min (15 faces) on 16 vCPUs (AMD EPYC), summing to 7.6 min.", "r²SCAN relaxation in a fixed cell, 4 runs (cell with vacuum): from 18 s (10 atoms, 81 k-points, 4 steps) to 2.0 min (30 atoms, 18 k-points, 5 steps) on 16 vCPUs (Intel Xeon), summing to 5.3 min.", "r²SCAN single point (10 atoms, 169 k-points, cell with vacuum): 56 s on 4 vCPUs (Intel Xeon).", "r²SCAN single point, 6 runs: from 16 s (10 atoms, 507 k-points) to 90 s (30 atoms, 39 k-points, cell with vacuum) on 16 vCPUs (Intel Xeon), summing to 5.5 min.", "Together these used 5.0 vCPU-hours.", "These runs were for 4 cuts of its faces together."]}}